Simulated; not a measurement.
{"formula": "BaSr3O4", "space_group": "Cmmm", "property": "point defect", "of": {"defect": "Sr on Ba's site"}, "method": {"name": "r²SCAN supercell at one k-point, searched from several starting structures in PBEsol, corrected for its size, and set against HSE06's band edges", "program": "VASP 6.6.1, with our DFT code for the band edges and the permittivity, and pydefect 0.10.1 for the correction"}, "notes": ["Charges from +2 to −2 were calculated, in a supercell of 48 atoms whose images lie 9.8 Å apart. There, at one mean-value k-point, away from Γ, VASP relaxed 16 defect structures with PBEsol, and then, with r²SCAN, the best at each charge that the defect held. A relaxation stops, often at its first step in the second functional, once it is predicted to gain under 4 meV more in the first or 8 meV in the second, and that gain is counted. One that runs out of steps may have up to 50 meV left. The size correction (after Kumagai and Oba) uses a static permittivity of 23 to 25 by axis.", "O₂ is taken as no richer than at 1000 K and 1 bar, and all else is at 0 K.", "An electron that might trap itself beside it wasn't sought. Only the nearest neighbours are listed, so longer bonds may be left out. HSE06 often makes so wide a gap too narrow, by a few tenths of an eV or, in the widest, by over 2 eV, so levels may lie further from one edge or both than is given, and one just inside the true gap may be missed. The edges' error also passes into the formation energies of charged states, and of those with a shallow or localised carrier.", "The remaining notes are on the crystal's structure and ground state.", "The gap in r²SCAN is typically 20 to 30% too narrow, by our tests."], "caution": "Some of these results are doubtful; see the notes after them.", "values": {"host_band_gap_eV": 4.17, "stable_charges": [0], "transition_levels": [], "formation_energy_with_fermi_level_at_valence_band_top_eV": {"0": -0.36}, "formation_energy_with_fermi_level_in_mid_gap_eV": -0.36, "growth_for_these_energies": {"favours_the_defect": "most", "chemical_potentials_from_elements_at_0_K_eV": {"Sr": -0.43, "Ba": 0.0}, "in_equilibrium_with": ["the phases into which the crystal would decompose, in its place", "solid BaO from the Materials Project", "solid SrO from the Materials Project"]}}, "structure": {"cell": {"a": 7.45, "b": 10.521, "c": 3.715}, "sites": [["Ba", "2a", 0, 0, 0], ["Sr", "2b", 0.5, 0, 0], ["Sr", "4f", 0.25, 0.25, 0.5], ["O", "4h", 0.261, 0, 0.5], ["O", "4i", 0, 0.255, 0]], "relaxed_in": "r²SCAN", "starting_structure": "a calculated one from the Alexandria database"}, "ground_state": {"method": "r²SCAN", "program": "our DFT code", "energy_above_hull_meV_per_atom": 26, "magnetic_order": "none"}, "notes_on_the_results": {"notes": ["Its formation energy is below zero at every Fermi level, so either the crystal takes up this defect in bulk, or a competing phase that would limit it isn't listed.", "Aligned by the mean electrostatic potential, HSE06's valence-band top lies 0.75 eV below r²SCAN's, and its conduction-band bottom 0.30 eV above r²SCAN's, whose gap is 3.12 eV with the supercell's settings. Unless it is said below, a deep level stays put while those edges move, so its depth changes by that edge's shift.", "At a charge of 0, it has 6 O at 2.59 Å, where Ba had 6 O at 2.69 Å. At a charge of +1 the defect has the localised hole. 51% of its orbital is on one O, with 34% on another O and 7% on one Ba, up to 5.3 Å away. The first O's 5 bonds to Sr, of 2.56 to 2.67 Å, lengthen by between 0.05 and 0.09 Å, and its bond to Ba, of 2.67 Å, shortens by 0.05 Å.", "These energies put the crystal 26 meV per atom above its competing phases of other formulas, which is within the functional's error, so it is taken as level with them, which narrows the chemical potentials' range or fixes them.", "The following capture's numbers are only for information, and aren't settled, since the energy of one of its two charges isn't. At a charge of +1 the defect can capture an electron from the conduction-band bottom, which frees 3.76 eV. The atoms then move, by 2.0 amu^½ Å in mass-weighted distance, and give 0.70 eV to phonons, so the emission peaks at 3.06 eV. Of that relaxation, 0.42 eV is the correction for the cell's size, mostly for the ions' polarisation beyond it. The motion and its forces are only those within the cell. By the forces that set off that motion, the phonons' mean energy is 38 meV, and so the Huang–Rhys factor is 18. That makes the band 0.39 eV wide at half its height in the cold, and 0.49 eV at 300 K. The two states' parabolas cross 3.3 eV up, which is the classical barrier to capture without light. Any error in HSE06's gap passes into these energies.", "A hole traps itself beside it by 0.40 eV, and in the perfect crystal by 0.40 eV, so the defect hardly binds it, and the energy and levels at a charge of +1 aren't counted.", "These numbers aren't settled, and are only for information. With the Fermi level at the valence-band top, the formation energy came out at 0.29 eV at a charge of +2 and −0.76 eV at +1. A localised carrier's energy is from an orbital of the distorted cell without it, and moves with its band edge from r²SCAN to HSE06. Counted from the valence-band top, the runs put the level (+1/0) at 0.40 eV.", "The remaining notes are on the crystal's structure and ground state.", "Learned potentials relaxed some other structures of this formula and put them higher, and DFT didn't calculate them, so one may still be lower."], "on_the_method": {"known_error": "This sort of defect wasn't checked systematically, but donors' levels deeper than 0.1 eV were 0.4 eV from measured ones on average, and anion vacancies' 0.6 eV; formation energies were 0.5 eV off for Schottky and Frenkel pairs, nearly all in halides, and a like calculation of neutral oxygen vacancies was 0.8 eV off."}}, "run_times": {"this_property": ["Our DFT code, r²SCAN single point (8 atoms, 54 k-points): 6 s on 4 vCPUs (AMD EPYC).", "Our DFT code, HSE06 single point with band energies (8 atoms, 45 k-points, bands at 3 k-points): 23 s on 16 vCPUs (AMD EPYC).", "Our DFT code, r²SCAN single point with band energies (8 atoms, 128 k-points, bands at 4 k-points): 5 s on 4 vCPUs (AMD EPYC).", "Our DFT code, r²SCAN DFPT Γ-point phonons, permittivity and Born charges with their ground state (8 atoms, 54 k-points, further k-points of its own for the field's response): 15 s on 16 vCPUs (AMD EPYC).", "pydefect, finite-size charge corrections, 17 runs: 2 to 5 s each on 4 vCPUs (AMD EPYC), summing to 42 s.", "Its runs, timed or not, include those on the perfect crystal, and any on an element, but not those behind its hull of competing phases."]}}